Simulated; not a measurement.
{"formula": "Nb2MoSe6", "space_group": "C2/m", "property": "relaxed structure and formation energy", "method": {"name": "r²SCAN+rVV10", "program": "dft", "known_error": "On layered crystals in our tests, it missed measured formation enthalpies by 0.08 eV per atom and volumes by 1.9% on average. Its competing phases and elements may have used any of our builds. Put on one zero, their energies agreed within 0.13 meV per atom in nine of ten, but about one magnetic run in fifty ended in another state."}, "notes": ["A learned potential took the relaxation's first steps, and DFT finished it. No distortion of lower symmetry was looked for, except any that an order of spins or orbitals brings, so the crystal may be unstable against one.", "The hull is built from a list of measured and predicted phases of these elements, in the same method. Most of those were relaxed by a learned potential and then loosely by DFT, which in a few left the potential's cell as it was.", "In our tests the cohesive energies of 22 transition metals missed by 0.4 eV per atom on average, and a compound carries its elements' errors in proportion.", "The states at the Fermi level are averaged over about 0.1 eV.", "A label such as Se1 counts that element's sites, in the structure's order.", "The formation energy is relative to bcc Nb, bcc Mo and trigonal Se.", "Our list of phases has no other structure of this formula, so none was compared."], "structure": {"cell": {"a": 16.425, "b": 3.445, "c": 7.511, "beta": 111.13}, "sites": [["Nb", "4i", 0.353, 0, 0.7083], ["Mo", "2a", 0, 0, 0], ["Se", "4i", 0.1679, 0, 0.0633], ["Se", "4i", 0.1728, 0, 0.5691], ["Se", "4i", 0.4901, 0, 0.2492]], "relaxed_in": "r²SCAN+rVV10", "before_relaxation": {"source": "a calculated one from the Alexandria database", "space_group": "C2/m", "cell": {"a": 17.18, "b": 3.434, "c": 7.901, "beta": 114.79}, "sites": [["Nb", "4i", 0.3515, 0, 0.7044], ["Mo", "2a", 0, 0, 0], ["Se", "4i", 0.164, 0, 0.0699], ["Se", "4i", 0.1747, 0, 0.5668], ["Se", "4i", 0.4938, 0, 0.2421]]}}, "values": {"formation_energy_eV_per_atom": -0.847, "energy_above_hull_meV_per_atom": 76, "cohesive_energy_eV_per_atom": 4.82, "band_gap_eV": 0.0, "states_at_fermi_level_per_eV_per_atom": 0.3, "unenhanced_sommerfeld_coefficient_mJ_per_K2_per_mol_of_atoms": 0.7, "density_g_per_cm3": 6.33, "volume_Å3_per_atom": 22.02, "magnetic_order": "none", "dimensions_of_bonding": 2, "is_polar": false, "nearest_neighbours_Å": {"Nb–Se": 2.48, "Mo–Se": 2.59}, "neighbours": {"Nb": "6 Se at 2.48 to 2.76 Å, 2 Mo at 3.13 Å and 2 Nb at 3.44 Å [NbSe₆ octahedron, uneven bonds, angles 82 to 107°]", "Mo": "6 Se (4 at 2.59 and 2 at 2.62 Å) and 4 Nb at 3.13 Å [MoSe₆ octahedron, angles 78 to 102°]", "Se1": "2 Nb at 2.54 Å and 1 Mo at 2.62 Å", "Se2": "3 Nb (2 at 2.62 and 1 at 2.76 Å)", "Se3": "1 Nb at 2.48 Å and 2 Mo at 2.59 Å"}, "shortest_distances_of_other_pairs_Å": {"Mo–Mo": 3.44}, "lowest_mixture_of_other_formulas": [{"formula": "NbSe2", "space_group": "P6_3/mmc", "share_of_atoms": 0.667, "formation_energy_eV_per_atom": -1.009, "structure_is_from": "the Materials Project"}, {"formula": "MoSe2", "space_group": "R3m", "share_of_atoms": 0.333, "formation_energy_eV_per_atom": -0.754, "structure_is_from": "the Materials Project"}], "energy_above_that_mixture_meV_per_atom": 76}, "notes_on_the_results": {"notes": ["Through its 6 Se, Nb shares edges with 4 Nb and 2 Mo. Through its 6 Se, Mo shares edges with 4 Nb and 2 Mo.", "The strongest bonds, judged by their lengths, form layers, and the shortest contact between those is Se–Se at 3.61 Å.", "No lower state came from starting with parallel or opposed spins.", "It has no gap, as the valence and conduction bands overlap, by at least 0.47 eV."]}, "run_times": {"relaxation_and_ground_state": ["The learned potential PET-MAD, first guess at the structure, which DFT may not use (9 atoms): 14 s on 4 vCPUs (AMD EPYC).", "r²SCAN+rVV10 single point, 3 runs (9 atoms): from 12 s (192 k-points, light settings) to 20 s (60 k-points, spin-polarised) on 4 vCPUs (AMD EPYC), summing to 49 s.", "r²SCAN+rVV10 single point, 7 runs (spin-polarised, light settings): from 8 s (9 atoms, 160 k-points) to 29 s (18 atoms, 96 k-points) on 16 vCPUs (AMD EPYC), summing to 2.0 min.", "r²SCAN+rVV10 relaxation, 2 runs (9 atoms): 20 s (450 k-points, 5 steps) and 25 s (192 k-points, 8 steps) on 16 vCPUs (AMD EPYC).", "r²SCAN+rVV10 single point with band energies, 2 runs (9 atoms, 240 k-points): 11 s (bands at 39 k-points) and 13 s (bands at 386 k-points) on 16 vCPUs (AMD EPYC).", "Together these used 55 vCPU-minutes."]}}